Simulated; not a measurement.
{"material": "Au(111) on TiB(101) (FeB structure)", "family": "metal films on ceramics with which they would react", "design": {"metal": "Au(111)", "substrate": "TiB(101)"}, "interface": "Au(111) on TiB(101) (FeB structure)", "metal_structure": "fcc", "model": "A clean film on a clean face, at 0 K. It is strained to a common cell with at least six of its atoms to a layer, and never to a smaller one or a multiple of that, even where the two lattices match, so it usually meets the face at many different sites. The work of adhesion is the work to part them, or twice the metal's surface energy if that is less. The contact angle follows from it by the Young–Dupré equation.", "method": "r²SCAN+rVV10 with PAW at 450 eV, in the DFT code. The learned potential PET-MAD searched for the face's reconstruction and the film's placing, and DFT relaxed the lowest that it found, with the ceramic's lower half held and the film's outer layers rigid. There is no dipole correction. Each material's crystal and surface energy, and an insulator's band edges, were calculated once beforehand, and aren't among this design's timed runs.", "check_against_measurements": {"summary": "This method failed its check. On 45 pairs that would react, changes in the work of adhesion were 1.3 J/m² from those of liquid drops, mostly read at second hand, where 0.45 was allowed and predicting none gives 0.94. Under half of the large changes had the right sign. The drops' works were divided by 0.78, for temperature. A real drop lies on the products of its reaction, while this film lies on the unreacted crystal. The angle was not scored, and the height and any barrier are unchecked.", "properties": {}}, "known_limit": "The work to part is the strained film's, while the metal's surface energy is the unstrained one. The contact angle, the cap on the work of adhesion and any interface energy therefore mix the two, and may be biased where the strain changes the film's area by over 5%, as it does in this cell. The size of that bias wasn't calculated.", "caution": "Some of these results are doubtful; see the notes after them.", "work_of_adhesion_J_per_m2": 2.45, "work_to_part_J_per_m2": 2.77, "work_to_part_before_sides_relax_J_per_m2": 3.66, "work_to_part_by_PET_MAD_J_per_m2": 2.2, "given_back_as_sides_relax_J_per_m2": {"film": 0.66, "ceramic": 0.24}, "contact_angle_degrees": 0, "metal_surface_energy_J_per_m2": 1.22, "ceramic_surface_energy_mean_of_both_faces_J_per_m2": 3.3, "first_layer_above_highest_ceramic_atom_angstrom": 1.87, "first_layer_to_nearest_ceramic_atom": {"Au–Ti": {"least_angstrom": 2.64, "mean_angstrom": 3.02, "film_atoms": 14, "film_atoms_near_the_least": 11, "near_means_within_angstrom": 0.35}, "Au–B": {"least_angstrom": 2.15, "mean_angstrom": 2.75, "film_atoms": 14, "film_atoms_near_the_least": 8, "near_means_within_angstrom": 0.35}}, "in_the_top_angstrom_of_a_cell_of_the_bare_face": "1 Ti and 3 B", "area_angstrom2": 92.6, "film_principal_strains": [-0.0242, -0.0691], "angle_as_laid_between_film_shortest_in_plane_bond_and_face_shortest_repeat_degrees": 22.6, "k_mesh": [3, 3, 1], "crystals": ["TiB is indexed in Pnma, with a = 6.091 Å, b = 3.044 Å, c = 4.550 Å, as DFT relaxed it. It started from the Crystallography Open Database's entry 9008946, which PET-MAD relaxed first."], "structure_relaxed_by_PET_MAD": {"cell_angstrom": [[-7.603, 6.089, 0.0], [-7.603, -6.089, 0.0], [0.0, 0.0, 30.946]], "elements": ["Ti", "Ti", "Ti", "Ti", "Ti", "Ti", "Ti", "Ti", "Ti", "Ti", "Ti", "Ti", "B", "B", "B", "B", "B", "B", "B", "B", "B", "B", "B", "B", "B", "B", "B", "B", "Ti", "Ti", "Ti", "Ti", "Ti", "Ti", "Ti", "Ti", "Ti", "Ti", "Ti", "Ti", "Ti", "Ti", "Ti", "Ti", "B", "B", "B", "B", "B", "B", "B", "B", "B", "B", "B", "B", "B", "B", "B", "B", "Ti", "Ti", "Ti", "Ti", "Ti", "Ti", "Ti", "Ti", "Ti", "Ti", "Ti", "Ti", "Ti", "Ti", "Ti", "Ti", "B", "B", "B", "B", "B", "B", "B", "B", "B", "B", "B", "B", "B", "B", "B", "B", "Ti", "Ti", "Ti", "Ti", "Au", "Au", "Au", "Au", "Au", "Au", "Au", "Au", "Au", "Au", "Au", "Au", "Au", "Au", "Au", "Au", "Au", "Au", "Au", "Au", "Au", "Au", "Au", "Au", "Au", "Au", "Au", "Au", "Au", "Au", "Au", "Au", "Au", "Au", "Au", "Au", "Au", "Au", "Au", "Au", "Au", "Au", "Au", "Au", "Au", "Au", "Au", "Au", "Au", "Au", "Au", "Au", "Au", "Au", "Au", "Au"], "positions_angstrom": [[-10.372, -0.762, 5.5], [-10.372, -3.806, 5.5], [-10.372, 2.283, 5.5], [-2.769, -0.762, 5.5], [-8.038, -2.284, 5.898], [-8.038, -5.328, 5.898], [-8.038, 0.76, 5.898], [-8.038, 3.804, 5.898], [-4.921, 3.804, 6.732], [-4.921, 0.76, 6.732], [-12.524, 0.76, 6.732], [-4.921, -2.284, 6.732], [-6.701, 5.327, 7.024], [-6.701, 2.282, 7.024], [-6.701, -3.806, 7.024], [-6.701, -0.762, 7.024], [-10.192, -2.284, 7.208], [-2.59, 0.76, 7.208], [-10.192, 0.76, 7.208], [-10.192, 3.804, 7.208], [-11.029, -0.762, 7.711], [-3.426, 2.282, 7.711], [-11.029, 2.282, 7.711], [-3.426, -0.762, 7.711], [-6.94, 3.804, 7.935], [-6.94, 0.76, 7.935], [-6.94, -5.328, 7.935], [-6.94, -2.284, 7.935], [-8.71, -0.762, 8.189], [-8.71, -3.806, 8.189], [-8.71, 2.282, 8.189], [-1.108, -0.762, 8.189], [-13.153, -0.761, 9.075], [-5.55, 2.283, 9.075], [-5.55, -3.806, 9.075], [-5.55, -0.761, 9.075], [-10.775, -2.284, 9.488], [-3.172, 0.761, 9.488], [-10.775, 0.761, 9.488], [-3.172, -2.284, 9.488], [-7.636, -2.283, 10.375], [-7.636, -5.327, 10.375], [-7.636, 0.761, 10.375], [-7.636, 3.805, 10.375], [-9.413, -0.756, 10.634], [-9.416, -3.804, 10.625], [-9.411, 2.284, 10.64], [-1.811, -0.763, 10.632], [-5.307, 3.805, 10.858], [-5.307, 0.76, 10.858], [-12.907, 0.759, 10.854], [-5.303, -2.287, 10.851], [-13.744, -0.763, 11.361], [-6.139, 2.283, 11.368], [-6.14, -3.808, 11.352], [-6.14, -0.762, 11.36], [-9.667, -2.275, 11.583], [-2.065, 0.759, 11.584], [-9.657, 0.766, 11.588], [-9.661, 3.802, 11.592], [-11.422, -0.751, 11.863], [-3.82, 2.284, 11.864], [-11.421, 2.275, 11.867], [-3.82, -0.773, 11.865], [-8.285, -0.75, 12.703], [-8.306, -3.805, 12.692], [-8.292, 2.29, 12.716], [-8.299, 5.33, 12.709], [-5.908, 3.809, 13.146], [-5.901, 0.751, 13.144], [-13.536, 0.755, 13.124], [-5.927, -2.303, 13.116], [-10.368, -2.239, 14.018], [-2.766, 0.746, 14.027], [-10.362, 0.77, 14.209], [-10.363, 3.794, 14.106], [-12.151, -0.769, 14.328], [-4.571, 2.276, 14.343], [-12.159, 2.275, 14.285], [-4.556, -0.783, 14.312], [-8.044, -2.304, 14.482], [-8.049, -5.31, 14.519], [-7.996, 0.766, 14.485], [-7.992, 3.828, 14.494], [-8.77, -0.784, 14.842], [-8.82, -3.795, 14.881], [-8.756, 2.316, 14.883], [-1.164, -0.75, 14.907], [-4.834, 3.821, 15.174], [-4.839, 0.725, 15.167], [-12.435, 0.764, 15.1], [-4.828, -2.32, 15.104], [-14.17, -0.698, 15.58], [-6.581, 2.27, 15.562], [-6.59, -3.804, 15.529], [-6.567, -0.832, 15.54], [-12.935, -2.235, 17.488], [-15.671, -1.362, 18.067], [-17.465, -3.446, 16.77], [-11.723, 0.495, 17.168], [-16.996, 1.266, 18.348], [-17.915, -0.661, 16.486], [-20.14, -2.41, 17.336], [-14.256, 1.037, 17.945], [-18.261, 2.404, 16.253], [-20.305, 0.623, 17.414], [-15.202, 3.768, 17.81], [-14.958, -4.086, 18.219], [-24.107, -0.007, 16.859], [-17.897, 4.164, 18.318], [-11.353, -0.866, 20.638], [-14.068, -0.591, 20.413], [-15.867, -2.903, 20.652], [-17.364, -5.027, 19.351], [-15.096, 2.049, 20.532], [-16.815, -0.258, 20.668], [-18.274, -2.275, 19.334], [-12.297, 1.705, 20.34], [-17.903, 2.5, 20.662], [-19.434, 0.308, 20.001], [-20.99, -1.877, 20.235], [-20.591, 2.946, 20.235], [-22.137, 0.692, 20.624], [-16.189, 4.694, 20.524], [-9.875, -0.458, 23.078], [-12.59, -0.023, 23.078], [-14.219, -2.198, 23.078], [-15.848, -4.372, 23.078], [-13.676, 2.586, 23.078], [-15.305, 0.412, 23.078], [-16.934, -1.763, 23.078], [-18.564, -3.937, 23.078], [-16.391, 3.021, 23.078], [-18.021, 0.847, 23.078], [-19.65, -1.328, 23.078], [-19.107, 3.456, 23.078], [-20.736, 1.282, 23.078], [-22.365, -0.893, 23.078], [-12.771, -1.618, 25.446], [-15.486, -1.183, 25.446], [-17.116, -3.357, 25.446], [-11.142, 0.557, 25.446], [-16.572, 1.427, 25.446], [-18.202, -0.748, 25.446], [-19.831, -2.922, 25.446], [-13.857, 0.992, 25.446], [-19.288, 1.862, 25.446], [-20.917, -0.313, 25.446], [-14.943, 3.601, 25.446], [-14.4, -3.792, 25.446], [-23.632, 0.122, 25.446], [-17.659, 4.036, 25.446]]}, "structure_relaxed_by_DFT": {"cell_angstrom": [[-7.603, 6.089, 0.0], [-7.603, -6.089, 0.0], [0.0, 0.0, 30.946]], "elements": ["Ti", "Ti", "Ti", "Ti", "Ti", "Ti", "Ti", "Ti", "Ti", "Ti", "Ti", "Ti", "B", "B", "B", "B", "B", "B", "B", "B", "B", "B", "B", "B", "B", "B", "B", "B", "Ti", "Ti", "Ti", "Ti", "Ti", "Ti", "Ti", "Ti", "Ti", "Ti", "Ti", "Ti", "Ti", "Ti", "Ti", "Ti", "B", "B", "B", "B", "B", "B", "B", "B", "B", "B", "B", "B", "B", "B", "B", "B", "Ti", "Ti", "Ti", "Ti", "Ti", "Ti", "Ti", "Ti", "Ti", "Ti", "Ti", "Ti", "Ti", "Ti", "Ti", "Ti", "B", "B", "B", "B", "B", "B", "B", "B", "B", "B", "B", "B", "B", "B", "B", "B", "Ti", "Ti", "Ti", "Ti", "Au", "Au", "Au", "Au", "Au", "Au", "Au", "Au", "Au", "Au", "Au", "Au", "Au", "Au", "Au", "Au", "Au", "Au", "Au", "Au", "Au", "Au", "Au", "Au", "Au", "Au", "Au", "Au", "Au", "Au", "Au", "Au", "Au", "Au", "Au", "Au", "Au", "Au", "Au", "Au", "Au", "Au", "Au", "Au", "Au", "Au", "Au", "Au", "Au", "Au", "Au", "Au", "Au", "Au", "Au", "Au"], "positions_angstrom": [[-10.372, -0.762, 5.5], [-10.372, -3.806, 5.5], [-10.372, 2.283, 5.5], [-2.769, -0.762, 5.5], [-8.038, -2.284, 5.898], [-8.038, -5.328, 5.898], [-8.038, 0.76, 5.898], [-8.038, 3.804, 5.898], [-4.921, 3.804, 6.732], [-4.921, 0.76, 6.732], [-12.524, 0.76, 6.732], [-4.921, -2.284, 6.732], [-6.701, 5.327, 7.024], [-6.701, 2.282, 7.024], [-6.701, -3.806, 7.024], [-6.701, -0.762, 7.024], [-10.192, -2.284, 7.208], [-2.59, 0.76, 7.208], [-10.192, 0.76, 7.208], [-10.192, 3.804, 7.208], [-11.029, -0.762, 7.711], [-3.426, 2.282, 7.711], [-11.029, 2.282, 7.711], [-3.426, -0.762, 7.711], [-6.94, 3.804, 7.935], [-6.94, 0.76, 7.935], [-6.94, -5.328, 7.935], [-6.94, -2.284, 7.935], [-8.71, -0.762, 8.189], [-8.71, -3.806, 8.189], [-8.71, 2.282, 8.189], [-1.108, -0.762, 8.189], [-13.153, -0.761, 9.075], [-5.55, 2.283, 9.075], [-5.55, -3.806, 9.075], [-5.55, -0.761, 9.075], [-10.775, -2.284, 9.488], [-3.172, 0.761, 9.488], [-10.775, 0.761, 9.488], [-3.172, -2.284, 9.488], [-7.636, -2.283, 10.375], [-7.636, -5.327, 10.375], [-7.636, 0.761, 10.375], [-7.636, 3.805, 10.375], [-9.419, -0.759, 10.645], [-9.422, -3.806, 10.638], [-9.419, 2.284, 10.65], [-1.816, -0.762, 10.643], [-5.309, 3.806, 10.85], [-5.307, 0.761, 10.849], [-12.909, 0.761, 10.85], [-5.305, -2.286, 10.843], [-13.743, -0.762, 11.35], [-6.139, 2.283, 11.355], [-6.14, -3.808, 11.344], [-6.136, -0.762, 11.346], [-9.664, -2.278, 11.584], [-2.061, 0.759, 11.581], [-9.661, 0.763, 11.593], [-9.662, 3.803, 11.589], [-11.427, -0.753, 11.862], [-3.821, 2.288, 11.87], [-11.423, 2.279, 11.872], [-3.82, -0.769, 11.868], [-8.267, -0.758, 12.688], [-8.291, -3.807, 12.683], [-8.278, 2.292, 12.699], [-8.287, 5.329, 12.699], [-5.91, 3.814, 13.139], [-5.903, 0.748, 13.133], [-13.522, 0.754, 13.134], [-5.919, -2.298, 13.115], [-10.35, -2.233, 14.026], [-2.751, 0.748, 14.022], [-10.345, 0.771, 14.176], [-10.353, 3.798, 14.079], [-12.144, -0.77, 14.294], [-4.571, 2.278, 14.307], [-12.154, 2.279, 14.277], [-4.55, -0.777, 14.294], [-8.006, -2.306, 14.447], [-8.019, -5.309, 14.491], [-7.96, 0.769, 14.426], [-7.964, 3.832, 14.451], [-8.728, -0.771, 14.824], [-8.813, -3.79, 14.873], [-8.744, 2.313, 14.867], [-1.16, -0.749, 14.895], [-4.811, 3.816, 15.165], [-4.825, 0.736, 15.156], [-12.393, 0.759, 15.109], [-4.808, -2.312, 15.113], [-14.169, -0.705, 15.544], [-6.575, 2.279, 15.52], [-6.578, -3.806, 15.506], [-6.548, -0.826, 15.507], [-12.926, -2.221, 17.446], [-15.64, -1.339, 17.979], [-17.447, -3.446, 16.739], [-11.66, 0.48, 17.149], [-16.93, 1.254, 18.205], [-17.929, -0.702, 16.442], [-20.133, -2.377, 17.322], [-14.152, 1.047, 17.928], [-18.296, 2.374, 16.189], [-20.258, 0.641, 17.397], [-15.196, 3.749, 17.799], [-14.959, -4.069, 18.112], [-24.071, -0.007, 16.827], [-17.886, 4.127, 18.204], [-11.332, -0.89, 20.479], [-14.037, -0.622, 20.307], [-15.851, -2.911, 20.519], [-17.332, -5.038, 19.287], [-15.081, 2.038, 20.408], [-16.781, -0.266, 20.499], [-18.254, -2.298, 19.273], [-12.267, 1.685, 20.251], [-17.876, 2.479, 20.496], [-19.411, 0.279, 19.968], [-20.964, -1.895, 20.144], [-20.562, 2.915, 20.122], [-22.119, 0.68, 20.462], [-16.177, 4.686, 20.398], [-9.869, -0.478, 22.864], [-12.584, -0.043, 22.864], [-14.214, -2.218, 22.864], [-15.843, -4.392, 22.864], [-13.671, 2.566, 22.864], [-15.3, 0.392, 22.864], [-16.929, -1.783, 22.864], [-18.558, -3.957, 22.864], [-16.386, 3.001, 22.864], [-18.015, 0.827, 22.864], [-19.644, -1.348, 22.864], [-19.101, 3.436, 22.864], [-20.73, 1.262, 22.864], [-22.36, -0.913, 22.864], [-12.766, -1.638, 25.232], [-15.481, -1.203, 25.232], [-17.11, -3.377, 25.232], [-11.136, 0.537, 25.232], [-16.567, 1.406, 25.232], [-18.196, -0.768, 25.232], [-19.825, -2.942, 25.232], [-13.852, 0.972, 25.232], [-19.282, 1.841, 25.232], [-20.911, -0.333, 25.232], [-14.938, 3.581, 25.232], [-14.395, -3.812, 25.232], [-23.627, 0.102, 25.232], [-17.653, 4.016, 25.232]]}, "work_of_adhesion_is_capped": "The calculated work to part is larger than the metal's own work of cohesion, so the work of adhesion is the latter. The work to part is the interface's, and a margin of under about 0.1 J/m² doesn't settle which would break first.", "notes_on_the_results": {"warnings": ["The first layer's atoms have moved sideways against one another by 0.6 Å in rms, so that layer has turned or rearranged under the rest of the film, and the results are for that structure. In PET-MAD this placing takes 2.20 J/m² to part, against a median of 2.16 for all 16.", "The first layer has been pulled out of shape. For 1 of its 14 Au, the nearest atom of the film's other layers is 4.33 Å away, against 2.84 Å as it was laid. Parting the film just behind that layer wasn't calculated.", "In every placing that PET-MAD tried, some atom left its layer, so this interface is not abrupt.", "By PET-MAD's energies of known phases, these two would react, by 0.17 eV an atom. This is their contact before any new phase has grown."]}, "run_times": ["search of a film's placings with PET-MAD (152 atoms): 219 s on 16 vCPUs (AMD EPYC).", "r²SCAN+rVV10 relaxation of a slab, 6 runs (56 to 152 atoms): 87 to 2,526 s each on 16 vCPUs (AMD EPYC, Intel Xeon)."]}